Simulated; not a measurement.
{"formula": "MnZr2TiS6", "space_group": "R3", "property": "plasma frequency and Fermi velocity", "method": {"name": "r²SCAN", "program": "The DFT code and BoltzTraP2 26.3.1", "known_error": "In our tests on 28 metals, its plasma frequencies missed the measured ones by 13% in the median and were mostly too high, most of all in the magnets Fe and FeSn, at 1.7 and 2.6 times the measured."}, "notes": ["BoltzTraP2 interpolated the bands from 1576 irreducible k-points. The sums over the Fermi surface are at 300 K, without spin–orbit coupling, averaged over magnetic domains. The plasma frequency is Drude's, unscreened. All electrons are taken to have one mean free path λ, which isn't calculated. Correlations that make electrons heavier are left out.", "These are the figures of the magnetic order that is given, and can change much with that order.", "The remaining notes are on the crystal's structure and ground state.", "Without a U, r²SCAN can turn an insulating sulfide or selenide with moments into a metal, as r²SCAN did GaV₄S₈ in our tests, though most such metals had no gap in HSE06 either.", "r²SCAN can give a metal moments that are too large, or that the real one lacks, and can choose the wrong order."], "caution": "Some of these results are doubtful; see the notes after them.", "values": {"plasma_frequency_eV": 0.71, "rms_fermi_velocity_1e5_m_per_s": 1.51, "resistivity_times_mean_free_path_1e-16_ohm_m2": 160, "lowest_plasma_frequency_eV": 0.67, "highest_plasma_frequency_eV": 0.73, "resistivity_times_mean_free_path_along_best_axis_1e-16_ohm_m2": 156, "resistivity_times_mean_free_path_along_worst_axis_1e-16_ohm_m2": 168, "spin_polarisation_of_current_percent": -99}, "structure": {"cell": {"a": 6.316, "c": 17.599}, "sites": [["Mn", "3a", 0, 0, 0], ["Zr", "3a", 0, 0, 0.1832], ["Zr", "3a", 0, 0, 0.6861], ["Ti", "3a", 0, 0, 0.5071], ["S", "9b", 0.015, 0.3498, 0.2606], ["S", "9b", 0.0108, 0.682, 0.0946]], "relaxed_in": "r²SCAN", "starting_structure": "a calculated one from the Alexandria database"}, "ground_state": {"method": "r²SCAN", "program": "dft", "energy_above_hull_meV_per_atom": 77, "magnetic_order": "ferrimagnetic", "kind_of_order_is_decided_in_this_method": false}, "notes_on_the_results": {"notes": ["The plasma frequency is 0.73 eV in the ab plane and 0.67 along c, with a root mean square of 0.71.", "The resistivity times λ is 156 × 10⁻¹⁶ Ω m² in the ab plane and 168 along c, with a harmonic mean of 160.", "The mean plasma frequency is 0.05 eV for the majority spin and 0.71 eV for the minority spin, which add in squares. In these sums the two spins have 0.00 and 0.17 states per eV and atom. With one relaxation time, the current's spin polarisation is 99%, in favour of the minority spin.", "In this method it has few carriers, whose number rests on a slight overlap of the bands, so these figures are only rough.", "The remaining notes are on the crystal's structure and ground state.", "The magnetic order is undecided, since the states that were compared may fill their orbitals differently.", "A distortion to a lower symmetry strains the crystal by up to 0.3% and shifts atoms by up to 0.05 Å, which is averaged out in the structure that is given."]}, "run_times": {"this_property": ["r²SCAN single point with band energies, 7 runs (10 atoms, 448 k-points, spin-polarised): from 48 s (bands at 525 k-points) to 2.0 min (bands at 526 k-points) on 16 vCPUs, summing to 8.3 min.", "BoltzTraP2, band interpolation and Boltzmann transport, 3 runs (10 atoms, 8 bands): from 3 s (226 irreducible k-points) to 10 s (1,576 irreducible k-points) on 4 vCPUs (Intel Xeon), summing to 17 s.", "Together these used 2.2 vCPU-hours."]}}